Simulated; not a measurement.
{"film": "amorphous In–Ga oxide (In:Ga = 2:1)", "defect": "one H in an oxygen vacancy", "method": "Plane-wave PAW DFT in VASP 6.6.1, with the potentials In_d, Ga_d_GW, Zn, O and H, at 450 eV, in a periodic amorphous cell of about 72 metal atoms, made self-consistent at the one k-point (¼, ¼, ¼). Each run begins with a rough one in PBEsol, which in a charged cell gives a BRMIX warning, as it starts from neutral atoms. Every run is a single point at a structure that r²SCAN relaxed in our DFT code, in a cell that a learned potential had quenched. A defect's structure is a minimum from a search about one site. It needn't be the lowest there, nor its charge the stable one. The cell has one defect for about 100 O, and a uniform background cancels any charge. Its O are matched to the perfect film's by the least movement, which also names any vacant site, and a distance from the defect is from the nearest of that site and its H. r²SCAN and LAK are meta-GGAs, and HSE06 is a screened hybrid. A quadrupole coupling, as NMR sees it, is C_Q = eQV_zz/h, where V_zz is the largest principal value in size of the electric field gradient at the nucleus, with the atoms at rest and no spin. η is that tensor's asymmetry, from 0 to 1, and near 1 the sign of C_Q means little. Q is 2.85783 for ²H, −25.58 for ¹⁷O, 772 for ¹¹⁵In, 107 for ⁷¹Ga and 122 for ⁶⁷Zn, in mb (Pyykkö, Mol. Phys. 116, 1328, 2018), the last good to 8%. The cores are frozen, so their polarisation is left out. The atoms described are any H, any hydroxyl's O, the nearest metal to any H on metal and, where electrons are trapped, the nearby metal or pair of metals whose spheres gain most s electrons in r²SCAN. Beside an H, those must also match the metals that hold the electrons in our DFT code. If that leaves no O or no metal, the most changed one is added, which is that within 4 Å whose 1s level the defect moves most, up or down. In, Ga and Zn count as bonded to O within 2.65, 2.35 and 2.5 Å, and to H within 2.45, 2.2 and 2.25, and H to O within 1.3.", "film's_making": "The film is modelled by 8 cubic, periodic and stoichiometric cells of 180 atoms, with no surface and no hydrogen of their own. A learned potential cooled each from a melt, at 10 K/ps from 1,900 to 700 K, at no pressure. r²SCAN relaxed the cells to zero pressure, though a cube keeps a shear stress of about 1 GPa, and aged them: it put a vacancy (neutral, and +2) or a proton at each O, or a hydride beside each metal atom, relaxed, undid that and relaxed again, and kept any form that was over 0.04 eV lower with no O–O or metal–metal bond. A wider search can still find lower ones. A sputtered or ALD film isn't made so, and its structure may differ.", "known_errors": "Against PySCF's r²SCAN with all electrons in 11 small molecules, the gradients at In, Ga and Zn were on average 10 to 12% too small with the usual potentials, and 2 to 4% with semicore ones, which free the next s and p shells. With either they were about 4% too small at O, and 3% too large at H. In four cells of amorphous InGaZnO₄, semicore potentials raised In's by 10%, Ga's by 9% and Zn's by 4%. No value here is corrected for that. In five defects' cells with the usual potentials, a cutoff of 600 eV or four k-points moved an element's in r²SCAN by under 1% on average. No larger cell was tried, and no second code has repeated a film.", "lab_check": "Against seven measured couplings of Zn, Ga and O in crystalline oxides and hydroxides, r²SCAN's median miss was 20%, which misses our bar of 15%, LAK's 20% and HSE06's 18%. r²SCAN's were 20 to 26% too small at three Ga, 43% at the one Zn, and up to 17% too large at three O. With semicore potentials, which we tried afterwards, its median miss was 18%. We found none at In or H, or in a film.", "series": "Quadrupole couplings: single H atoms in oxygen vacancies in amorphous In–Ga oxide (In:Ga = 2:1)", "cell": {"name": "cell 8, site 142", "atoms_with_no_defect": "In48 Ga24 O108", "side_Å": 13.11, "film's_density_g/cm³": 6.44}, "charge": "−1", "hydrogen_is": "H on metal", "metals_about_the_vacant_site_in_the_perfect_film": "In2Ga", "atoms_within_4_Å_of_the_defect_or_described_below,_by_their_numbers_in_this_cell,_xyz_in_Å": "the vacant site: -1.32 -0.52 -0.64; H 179: 0.00 0.00 0.00; Ga 67: -0.73 -1.62 0.18; Ga 66: 1.17 1.20 0.53; In 20: -3.08 -1.22 -1.19; O 93: -2.91 1.01 -1.44; O 144: -0.45 2.13 1.08; O 103: -0.53 -1.33 2.04; O 149: 1.17 1.73 -1.41; O 165: 0.71 -2.22 -1.07; O 162: 2.58 -0.13 0.14; In 39: -0.89 1.59 -2.11; O 135: 1.30 0.81 2.48; O 115: -2.35 -1.71 -3.12; O 95: 0.12 0.00 -3.19; In 6: -0.77 0.78 2.82; In 42: -0.30 -2.05 -3.20; O 92: -1.43 -3.52 0.55; In 18: 2.36 -0.97 2.17; In 23: -2.57 2.46 0.45; Ga 64: 2.73 -1.93 -0.70; O 82: -3.87 -1.45 1.49; Ga 63: 2.58 0.83 -2.29; O 138: -3.53 -3.40 -0.63; O 130: 2.60 2.53 0.89; O 106: -2.83 1.32 2.35; Ga 71: -3.20 -3.20 1.37; O 77: 2.60 -2.68 1.09; O 108: -1.57 3.40 -1.16", "about_this_form": ["In r²SCAN this form's highest filled level lies over the conduction edge or within 0.3 eV of it, so in a larger cell the band may take its electrons.", "Its H is bonded as at charge +1, and metals nearby trap the two further electrons. Except in Ga-rich films with no In, such forms nearly always lie over their site's form at +1 in HSE06, even with the Fermi level at the conduction edge."], "nuclei": [{"nucleus": "²H of atom 179", "is": "an H on metal", "neighbours_(and_how_many_O_each_metal_has)": "Ga at 1.75 Å (5 O), Ga at 1.79 Å (3 O); nearest O at 2.43 and 2.50 Å", "C_Q_MHz": {"r²SCAN": 0.064, "LAK": 0.066, "HSE06": 0.068}, "η": {"r²SCAN": 0.18, "LAK": 0.18, "HSE06": 0.18}}, {"nucleus": "¹⁷O of atom 93", "is": "the most changed O within 4 Å", "neighbours_(and_how_many_O_each_metal_has)": "In at 2.14 Å (5 O), In at 2.20 Å (5 O), In at 2.25 Å (4 O), In at 2.40 Å (6 O)", "from_the_defect_Å": 2.35, "in_the_perfect_film": "In at 2.06 Å (5 O), In at 2.15 Å (6 O), In at 2.28 Å (6 O), In at 2.42 Å (6 O)", "moved_from_there_Å": 0.28, "in_the_perfect_film_in_r²SCAN": {"C_Q_MHz": 2.24, "η": 0.94}, "C_Q_MHz": {"r²SCAN": -2.4, "LAK": -2.3, "HSE06": -2.51}, "η": {"r²SCAN": 0.81, "LAK": 0.85, "HSE06": 0.81}}, {"nucleus": "⁷¹Ga of atom 66", "is": "the nearest metal to an H on metal", "neighbours": "O at 1.95, 1.98, 1.99, 1.99 and 2.01 Å; H at 1.75 Å; nearest metal In at 2.97 Å", "from_the_defect_Å": 1.75, "in_the_perfect_film": "O at 1.89, 1.90, 1.90, 1.98 and 1.98 Å; nearest metal In at 2.93 Å", "moved_from_there_Å": 0.26, "in_the_perfect_film_in_r²SCAN": {"C_Q_MHz": -10.5, "η": 0.73}, "C_Q_MHz": {"r²SCAN": 7.7, "LAK": 7.9, "HSE06": 8.0}, "η": {"r²SCAN": 0.55, "LAK": 0.54, "HSE06": 0.56}}, {"nucleus": "¹¹⁵In of atom 20", "is": "a metal with a share of the trapped electrons", "neighbours": "O at 2.12, 2.25, 2.27 and 2.29 Å; nearest metal Ga at 2.75 Å", "from_the_defect_Å": 1.97, "in_the_perfect_film": "O at 2.12, 2.14, 2.15, 2.20, 2.29 and 2.40 Å; nearest metal Ga at 3.21 Å", "moved_from_there_Å": 0.24, "s_electrons_gained_in_r²SCAN": 0.15, "in_the_perfect_film_in_r²SCAN": {"C_Q_MHz": 141, "η": 0.87}, "C_Q_MHz": {"r²SCAN": -117, "LAK": -139, "HSE06": -138}, "η": {"r²SCAN": 0.4, "LAK": 0.31, "HSE06": 0.37}}, {"nucleus": "⁷¹Ga of atom 67", "is": "a metal with a share of the trapped electrons", "neighbours": "O at 1.90, 2.00 and 2.06 Å; H at 1.79 Å; nearest metal In at 2.75 Å", "from_the_defect_Å": 1.5, "in_the_perfect_film": "O at 1.81, 1.84, 1.89 and 1.89 Å; nearest metal Ga at 3.22 Å", "moved_from_there_Å": 0.37, "s_electrons_gained_in_r²SCAN": 0.07, "in_the_perfect_film_in_r²SCAN": {"C_Q_MHz": 21.5, "η": 0.59}, "C_Q_MHz": {"r²SCAN": -12.4, "LAK": -13.6, "HSE06": -13.3}, "η": {"r²SCAN": 0.49, "LAK": 0.37, "HSE06": 0.43}}], "other_atoms_within_4_Å": {"columns": "the atom (and its neighbours), its distance from the defect in Å, C_Q in MHz in the perfect film in r²SCAN, the same here in r²SCAN, LAK and HSE06, and η here in r²SCAN", "rows": ["O 144 (In3Ga) 2.43 2.85 2.36 2.27 2.38 0.42", "O 103 (InGa2, was In2Ga2) 2.50 -3.92 3.89 3.72 4.12 0.98", "O 149 (In2Ga2) 2.52 2.50 -2.38 -2.36 -2.40 0.86", "O 165 (In2Ga2) 2.57 2.42 2.10 1.99 2.17 0.79", "O 162 (In2Ga2, was InGa2) 2.59 -3.84 -2.24 -2.19 -2.29 0.38", "In 39 (5 O, was 6 O) 2.60 -123 -176 -174 -188 0.98", "O 135 (In3Ga) 2.91 1.77 2.29 2.22 2.35 0.43", "O 115 (In2Ga) 2.93 5.90 5.89 5.45 6.14 0.16", "O 95 (In3) 2.97 2.50 4.64 4.31 4.89 0.05", "In 6 (6 O) 3.02 232 234 230 245 0.58", "In 42 (6 O) 3.15 295 264 261 276 0.47", "O 92 (InGa3, was InGa2) 3.24 4.56 3.34 3.18 3.35 0.28", "In 18 (5 O, was 6 O) 3.35 340 355 351 373 0.46", "In 23 (6 O) 3.41 -233 -187 -184 -198 0.90", "Ga 64 (6 O) 3.41 20.8 12.9 13.0 13.2 0.92", "O 82 (In2Ga, was In3Ga) 3.46 1.53 3.63 3.37 3.97 0.45", "Ga 63 (4 O) 3.55 -17.5 16.8 16.8 17.2 0.89", "O 138 (In2Ga2) 3.63 -2.36 2.02 -1.98 2.21 0.98", "O 130 (In3Ga) 3.74 2.43 2.37 2.26 2.44 0.92", "O 106 (In4) 3.82 -2.91 -2.78 -2.59 -2.94 0.66", "Ga 71 (5 O) 3.85 -10.9 9.1 9.0 9.5 0.69", "O 77 (In2Ga) 3.89 3.77 4.12 3.82 4.28 0.63", "O 108 (In3) 3.92 5.94 5.80 5.43 6.06 0.31"]}, "run_times": ["r²SCAN ground state, with core levels and field gradients, in VASP, 2 runs (180 atoms): 670 to 980 s each on 16 vCPUs (AMD EPYC, Intel Xeon).", "LAK ground state, with core levels and field gradients, in VASP (180 atoms): 708 s on 16 vCPUs (AMD EPYC).", "HSE06 ground state, with core levels and field gradients, in VASP (180 atoms): 2,734 s on 16 vCPUs (Intel Xeon)."]}